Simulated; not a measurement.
{"formula": "Ni(BF4)F", "space_group": "C2/c", "property": "electronic permittivity and Born charges", "method": {"name": "HSE06 perturbation theory, with the ions held, on the structure from r²SCAN+U (U = 2.4 eV on Ni), in its magnetic order", "program": "dft", "known_error": "In our tests of HSE06 on 15 magnetic insulators, beside four in which it gave no value or didn't finish, the electronic permittivity was typically 6% from the measured one, and no crystal's mean error was much over 10%, except in two compounds of Eu, whose values were 20 and 51% too high."}, "notes": ["The indices and the reflectance, at normal incidence, hold well below the gap and above the vibrations, and the polarisability is by Clausius and Mossotti's relation. A single permittivity is a mean over directions, and the single index and the reflectance follow from the mean electronic permittivity. The principal indices are listed lowest first, and the birefringence is their spread.", "Tensors have x along a and y in the plane of a and b, and a Born tensor is that of the atom at its site's listed position, with a row for each direction of the field. An element's sites are numbered in the structure's order.", "The structure's stability wasn't tested in HSE06.", "The remaining notes are on the crystal's structure and ground state.", "In our tests on five chlorides and bromides, the gap in r²SCAN with a U was up to 1.5 eV too narrow. We have tested no fluoride, whose gap may be several eV too narrow.", "r²SCAN+U can choose the wrong magnetic order, or give one to a crystal that really has none."], "values": {"electronic_permittivity": 2.0, "refractive_index": 1.41, "principal_refractive_indices": [1.396, 1.408, 1.437], "birefringence": 0.041, "reflectance_below_the_gap": 0.029, "electronic_polarisability_Å3_per_formula_unit": 4.83, "electronic_permittivity_tensor": [[2.0, 0, -0.03], [0, 1.95, 0], [-0.03, 0, 2.05]], "born_charges_e": [{"site": "Ni", "mean": 2.18, "tensor": [[2.2, -0.04, -0.11], [-0.19, 1.99, -0.02], [-0.12, 0.01, 2.35]]}, {"site": "B", "mean": 2.51, "tensor": [[2.56, 0, 0.08], [0, 2.49, 0], [0.11, 0, 2.48]]}, {"site": "F1", "mean": -1.0, "tensor": [[-0.89, 0, 0.46], [0, -0.69, 0], [0.46, 0, -1.42]]}, {"site": "F2", "mean": -0.91, "tensor": [[-0.63, -0.23, 0.21], [-0.24, -1.14, 0.45], [0.21, 0.44, -0.95]]}, {"site": "F3", "mean": -0.94, "tensor": [[-1.31, 0.38, -0.42], [0.37, -0.76, 0.18], [-0.43, 0.19, -0.75]]}]}, "structure": {"cell": {"a": 7.348, "b": 7.046, "c": 7.194, "beta": 119.56}, "sites": [["Ni", "4a", 0, 0, 0], ["B", "4e", 0, 0.3945, 0.25], ["F", "4e", 0, 0.9109, 0.25], ["F", "8f", 0.0101, 0.2806, 0.4151], ["F", "8f", 0.177, 0.4895, 0.8315]], "relaxed_in": "r²SCAN+U (U = 2.4 eV on Ni)", "starting_structure": "a calculated one from the Alexandria database"}, "ground_state": {"method": "r²SCAN+U", "program": "dft", "energy_above_hull_meV_per_atom": 0, "magnetic_order": "antiferromagnetic"}, "run_times": {"this_property": ["HSE06 single point (14 atoms, 18 k-points, spin-polarised): 16 s on 16 vCPUs (AMD EPYC).", "HSE06 DFPT permittivity and Born charges with their ground state (14 atoms, 18 k-points, further k-points of its own for the field's response, spin-polarised): 2.8 min on 16 vCPUs (AMD EPYC).", "Together these used 50 vCPU-minutes."]}}